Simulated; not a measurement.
{"formula": "U2O2IBr", "space_group": "P4mm", "property": "electric field gradients and quadrupole couplings", "method": {"name": "r²SCAN+rVV10", "program": "dft", "known_error": "In our tests on 74 crystals, none a known magnet or with a U, 83 quadrupole couplings lay typically 10% from the measured ones, but small ones can be far off, and in four salts with nearly degenerate d orbitals Fe's Mössbauer splittings were mostly 1.6 to 3 times too large."}, "notes": ["The gradients are for atoms at rest. Vzz is the tensor's principal value of largest size. A coupling is the size of eQVzz/h, for the isotope's tabulated quadrupole moment Q (Stone, IAEA, INDC(NDS)-0833, 2021). A site's number counts its element's sites in the structure's order.", "Spin–orbit coupling is left out, which can move the gradients at and beside U and I. In our tests it moved some heavy elements' by next to nothing, and Bi's in Bi₂Se₃ by over half.", "The remaining notes are on the crystal's structure and ground state.", "A partly filled 5f shell has several states in r²SCAN, and a calculation can end in one that is up to 0.1 eV per atom above the lowest, with another gap and another ranking of the magnetic orders.", "The ground state's moments on uranium are the spins alone, without the orbital moments that spin–orbit coupling brings. The real moments on uranium, and their order, may be quite different, or they may vanish.", "r²SCAN puts the filled 5f levels of uranium too high and the empty ones too low, so the real gap may be much wider than r²SCAN's, as it was by 1.5 to 2 eV in our tests of three dioxides.", "With spin–orbit coupling a gap in r²SCAN+rVV10 is usually too narrow, so it needn't be nearer the real one than the gap without.", "r²SCAN+rVV10 can choose the wrong magnetic order, or give one to a crystal that really has none."], "caution": "Some of these results are doubtful; see the notes after them.", "structure": {"cell": {"a": 4.016, "c": 8.438}, "sites": [["U", "1a", 0, 0, 0], ["U", "1b", 0.5, 0.5, 0.2957], ["O", "2c", 0.5, 0, 0.1494], ["I", "1a", 0, 0, 0.5094], ["Br", "1b", 0.5, 0.5, 0.8262]], "relaxed_in": "r²SCAN+rVV10", "starting_structure": "a calculated one from the Open Quantum Materials Database"}, "values": {"sites": {"U1": {"Vzz_1e21_V_per_m2": null}, "U2": {"Vzz_1e21_V_per_m2": null}, "O": {"Vzz_1e21_V_per_m2": -0.88, "asymmetry": 0.28, "isotope": "17O", "quadrupole_coupling_size_MHz": 0.544, "highest_NQR_line_MHz": 0.161}, "I": {"Vzz_1e21_V_per_m2": -1.73, "asymmetry": 0.84, "isotope": "127I", "quadrupole_coupling_size_MHz": 28.8, "highest_NQR_line_MHz": 7.82}, "Br": {"Vzz_1e21_V_per_m2": -6.8, "asymmetry": 0.0, "Vzz_axis": "along c", "isotope": "79Br", "quadrupole_coupling_size_MHz": 50.8, "highest_NQR_line_MHz": 25.4}}}, "ground_state": {"method": "r²SCAN+rVV10", "program": "dft", "energy_above_hull_meV_per_atom": 6, "magnetic_order": "antiferromagnetic"}, "notes_on_the_results": {"notes": ["In 10²¹ V/m², Vzz comes out as +26.0 (asymmetry 0.54) at U1 and +23.3 (asymmetry 0.67) at U2. That isn't given as a value, since the f shell may be partly filled, and this calculation can't be relied on for which of its orbitals are filled.", "By Löwdin's projections, Br's p orbital along the axis of Vzz holds 1.82 electrons, and the two across it 1.76 each on average. These counts move charge from anions to cations, so they compare only between sites with like neighbours, and to about 0.03 electron. In our tests an imbalance of under 0.2 electron followed the gradient poorly.", "The gradients are those of the magnetic state, whose order, uneven filling of the orbitals or slight distortion can give a site a gradient or an asymmetry that the structure's symmetry forbids. Where it makes a site's atoms differ, the largest is given. Vzz runs from −0.88 to −0.53 at O. An NQR line leaves out the hyperfine field of that order, which would split it.", "Where the asymmetry is near 1, Vzz's sign and axis say little.", "The remaining notes are on the crystal's structure and ground state.", "In its magnetic order, a distortion strains the crystal by up to 2.0%, which is averaged out in the structure that is given."]}, "run_times": {"this_property": ["r²SCAN+rVV10 single point with electric field gradients (12 atoms, 192 k-points, spin-polarised): 3.6 min on 16 vCPUs (Intel Xeon).", "r²SCAN+rVV10 single point (12 atoms, 192 k-points, spin-polarised): 77 s on 16 vCPUs (AMD EPYC).", "Together these used 78 vCPU-minutes."]}}